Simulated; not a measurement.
{"subject": "A step of wet etching: the Ge–O bond of Ge(GeH₃)₃–OGeH₃, attacked in water by F⁻, with 3 further water molecules", "context": "The cluster is a free molecule that stands for one site of germanium's native oxide, with no lattice to hold it. The etchant is met in ammonium fluoride and buffered HF. Clusters and etchants are crossed systematically, so this needn't be a workable etch, and one step's rate isn't a film's etch rate.", "cluster_smiles": "[GeH3][Ge:1]([GeH3])([GeH3])[O:2][GeH3]", "etchant_smiles": "[F-:3]", "numbered_atoms": "1 is the centre, 2 leaves it, and 3 or an atom like it attacks. Protons on N, O, S and halogens are free to move, so the names are of the starting forms.", "total_charge": -1, "method": {"search": "A learned potential (OrbMol-v2), with a correction for the solvent that we fitted to DFT, searched at random for the complexes, intermediates and saddles, with protons passing directly or by way of the other molecules. It kept only paths on which the named etchant breaks the named bond, though a water may bind the centre too, and which leave the cluster's other bonds whole. So an attack by another of the molecules, on another bond or on a capping group may be faster. Most of that search ran on a quicker network that we taught to copy the potential, which then refined the lowest. All structures are closed shells, so no path by way of radicals, or of the solid's own electrons and holes, was searched.", "structures_and_vibrations": "B3LYP-D4 in PySCF, in a C-PCM continuum of water with SMD's radii (but at least 2 Å for metals), then converged the lowest candidates, followed each saddle downhill to both its ends by relaxations in short steps, and gave the vibrations, by differences of its forces. Its basis is def2-SVP on H to F, and def2-TZVP on heavier atoms without the main groups' f functions, with diffuse functions on N, chalcogens and halogens. Every structure, vibration and energy here is from DFT or beyond. ", "energies": "Final energies are single points by PySCF, in the def2-TZVPD basis with density fitting, in SMD's continuum of water at 25 °C, with SMD18's radii for Br and I and at least 2 Å for each metal. Elements past Kr have def2's scalar-relativistic core potentials, and there is no other relativity, no spin–orbit coupling and no counterpoise correction. The second continuum is C-PCM, with 1.2 times the van der Waals radii (1.32 Å for H, and at least 2.4 Å for metals) and no surface tensions. The values in a vacuum are on the same structures. There most ions with two or more negative charges don't bind their last electrons, which only the basis holds in.", "charges_and_bond_orders": "Charges, Wiberg's bond orders (both in intrinsic atomic orbitals) and frontier levels are ωB97M-V's in SMD. Atoms are numbered by their lines in that point's own structure, and angles are in degrees.", "free_energies": "A free energy adds to each method's energy the zero-point and thermal terms of a rigid rotor and harmonic oscillator, with Grimme's free-rotor entropy for soft modes, at 1 mol/L. Each state is the lowest arrangement that was found for it, with no symmetry number or entropy of conformers, so values are for one bond. Changes of conformer and of hydrogen bonds, the moves of protons away from an intermediate's centre or within the reactants' and products' complexes, and a metal's uptake of water are all taken to be fast.", "barriers_and_rates": "The barrier is the largest rise in free energy along the path, from the separate reactants, their complex, or any intermediate that is reached before that rise's top. B3LYP-D4, with estimated thermal terms, judges which minima off the path are so reached. But where such a minimum seemed deep enough to raise the barrier, and its way in lay within about 30 kJ/mol of that top, ωB97M-V at 25 °C settles it for all methods. Every method's barrier is along the path that is lowest by ωB97M-V, which needn't be its own lowest. Rates are Eyring's, with no tunnelling or recrossing. The continuum is that of pure water at 25 °C at every temperature, which is a rough stand-in for a hot or concentrated bath, and its own entropy is counted in the energy. Bringing molecules together costs a gas's entropy here, so a barrier from the separate reactants probably grows too fast with temperature, by roughly 15 kJ/mol in 100 K, and these rates give no reliable activation energy."}, "known_errors": "These calculations missed their check against measurements, in every method. On 31 measured rates of molecules in water, ωB97M-V's barriers are 13 kJ/mol (17%) off on average, which is over a hundredfold in rate. It orders 49 of 53 clearly different pairs of molecules' rates rightly, but its differences are about as far off as the measured ones are large. Against 19 etch rates of Si, Ge and their compounds, each taken as one site's barrier, it's 27 kJ/mol (30%) off, and orders only 16 of 21 clear pairs rightly, so it doesn't predict selectivities. Its 22 activation energies are 30 kJ/mol (51%) too low on average. No molecule tested an oxidation, fluoride's attack on Si, or any bond of Si or Ge but Si–O, and nothing tested HfO₂, ZrO₂, a low-k film or any III–V compound but AlN. In our own tests, three new searches in place of the one, with an earlier and less thorough way of following them up, moved 102 barriers by 4 kJ/mol (6%) on average, 13 of them by over 10, and by at most 26. Converging and vibrating the structures again in a triple-zeta basis on every atom moved 21 smaller cases' barriers by 1.2 kJ/mol (1.4%) on average, and by at most 4. The forces leave out the grid's response. Adding it, on a finer grid, moved 34 structures' free energies by 0.3 kJ/mol on average (0.4% of a typical barrier), and by at most 3.", "separate_reactants": {"about": "The zero of every level is the cluster alone at 1 mol/L, and the etchant together with its waters at 1 mol/L, each in the continuum.", "cluster": {"centre": "Ge3", "centre's_charge": 0.45, "centre's_neighbours": [{"atoms": "Ge3–O2", "group": "O(Ge), which leaves", "length_ang": 1.835, "bond_order": 0.74, "charge": -0.94, "hydrogen_bonds_accepted": 0}, {"atoms": "Ge3–Ge4", "group": "GeH₃", "length_ang": 2.442, "bond_order": 0.96, "charge": 0.28, "angle_from_the_leaving_atom": 103}, {"atoms": "Ge3–Ge5", "group": "GeH₃", "length_ang": 2.449, "bond_order": 0.95, "charge": 0.25, "angle_from_the_leaving_atom": 108}, {"atoms": "Ge3–Ge6", "group": "GeH₃", "length_ang": 2.45, "bond_order": 0.95, "charge": 0.25, "angle_from_the_leaving_atom": 108}], "highest_filled_eV": -8.904, "lowest_empty_eV": 1.01}, "etchant_with_its_waters": {"molecules": "F⁻ + 3 H₂O", "highest_filled_eV": -11.043, "imaginary_modes_counted_as_real_per_cm": ["44i"]}}, "mechanism": "associative: the centre takes a new group, and the bond breaks afterwards", "lowest_path_found": [{"point": "the reactants' complex", "molecules": "Ge₅H₁₂O + F⁻ + 3 H₂O", "free_energy_at_25_C_kJ_per_mol": {"ωB97M-V": 31.0, "PBE0-D3(BJ)": 30.5, "r²SCAN-D4": 28.6, "LC-ωPBE-D3(BJ)": 32.8, "ωB97M-V in C-PCM": 39.8}, "energy_without_thermal_terms_by_ωB97M-V_kJ_per_mol": -39.8, "centre": "Ge2", "centre's_charge": 0.43, "centre's_neighbours": [{"atoms": "Ge2–O5", "group": "O(Ge), which leaves", "length_ang": 1.848, "bond_order": 0.71, "charge": -0.88, "hydrogen_bonds_accepted": 2}, {"atoms": "Ge2–Ge1", "group": "GeH₃", "length_ang": 2.448, "bond_order": 0.95, "charge": 0.26, "angle_from_the_leaving_atom": 106}, {"atoms": "Ge2–Ge3", "group": "GeH₃", "length_ang": 2.443, "bond_order": 0.96, "charge": 0.28, "angle_from_the_leaving_atom": 105}, {"atoms": "Ge2–Ge4", "group": "GeH₃", "length_ang": 2.448, "bond_order": 0.95, "charge": 0.26, "angle_from_the_leaving_atom": 107}]}, {"point": "held point 1", "what": "No lower saddle was found for this part, in which Ge2–F7 forms. In its place this is the structure relaxed with Ge2–F7 held apart, from which DFT falls to the bonded side when it's let go.", "force_left_on_that_bond_eV_per_ang": 0.11, "free_energy_at_25_C_kJ_per_mol": {"ωB97M-V": 64.1, "PBE0-D3(BJ)": 69.8, "r²SCAN-D4": 67.9, "LC-ωPBE-D3(BJ)": 64.2, "ωB97M-V in C-PCM": 75.8}, "energy_without_thermal_terms_by_ωB97M-V_kJ_per_mol": -3.1, "centre": "Ge2", "centre's_charge": 0.42, "centre's_neighbours": [{"atoms": "Ge2–O5", "group": "O(Ge), which leaves", "length_ang": 1.867, "bond_order": 0.68, "charge": -0.88, "hydrogen_bonds_accepted": 2}, {"atoms": "Ge2–Ge1", "group": "GeH₃", "length_ang": 2.447, "bond_order": 0.96, "charge": 0.28, "angle_from_the_leaving_atom": 102}, {"atoms": "Ge2–Ge3", "group": "GeH₃", "length_ang": 2.445, "bond_order": 0.96, "charge": 0.27, "angle_from_the_leaving_atom": 104}, {"atoms": "Ge2–Ge4", "group": "GeH₃", "length_ang": 2.45, "bond_order": 0.96, "charge": 0.27, "angle_from_the_leaving_atom": 105}, {"atoms": "Ge2–F7", "group": "F", "length_ang": 3.366, "bond_order": 0, "charge": -0.82, "hydrogen_bonds_accepted": 1, "angle_from_the_leaving_atom": 171}]}, {"point": "intermediate 1", "what": "an adduct", "molecules": "Ge₅H₁₂OF⁻ + 3 H₂O", "free_energy_at_25_C_kJ_per_mol": {"ωB97M-V": 39.1, "PBE0-D3(BJ)": 48.9, "r²SCAN-D4": 41.6, "LC-ωPBE-D3(BJ)": 44.3, "ωB97M-V in C-PCM": 38.1}, "energy_without_thermal_terms_by_ωB97M-V_kJ_per_mol": -26.9, "centre": "Ge2", "centre's_charge": 0.46, "centre's_neighbours": [{"atoms": "Ge2–O5", "group": "O(Ge), which leaves", "length_ang": 1.951, "bond_order": 0.54, "charge": -0.91, "hydrogen_bonds_accepted": 2}, {"atoms": "Ge2–Ge1", "group": "GeH₃", "length_ang": 2.433, "bond_order": 0.96, "charge": 0.28, "angle_from_the_leaving_atom": 98}, {"atoms": "Ge2–Ge3", "group": "GeH₃", "length_ang": 2.434, "bond_order": 0.96, "charge": 0.27, "angle_from_the_leaving_atom": 100}, {"atoms": "Ge2–Ge4", "group": "GeH₃", "length_ang": 2.437, "bond_order": 0.96, "charge": 0.27, "angle_from_the_leaving_atom": 100}, {"atoms": "Ge2–F7", "group": "F", "length_ang": 2.312, "bond_order": 0.18, "charge": -0.72, "hydrogen_bonds_accepted": 1, "angle_from_the_leaving_atom": 178}]}, {"point": "held point 2", "what": "No lower saddle was found for this part, in which Ge2–O5 breaks. In its place this is the structure relaxed with Ge2–O5 held apart, from which DFT falls to the bonded side when it's let go.", "force_left_on_that_bond_eV_per_ang": 0.13, "free_energy_at_25_C_kJ_per_mol": {"ωB97M-V": 84.2, "PBE0-D3(BJ)": 84.0, "r²SCAN-D4": 77.3, "LC-ωPBE-D3(BJ)": 90.0, "ωB97M-V in C-PCM": 84.1}, "energy_without_thermal_terms_by_ωB97M-V_kJ_per_mol": 13.9, "centre": "Ge2", "centre's_charge": 0.49, "centre's_neighbours": [{"atoms": "Ge2–O5", "group": "O(Ge), which leaves", "length_ang": 3.456, "bond_order": 0.03, "charge": -1.01, "hydrogen_bonds_accepted": 2}, {"atoms": "Ge2–Ge1", "group": "GeH₃", "length_ang": 2.447, "bond_order": 0.96, "charge": 0.28, "angle_from_the_leaving_atom": 80}, {"atoms": "Ge2–Ge3", "group": "GeH₃", "length_ang": 2.45, "bond_order": 0.96, "charge": 0.27, "angle_from_the_leaving_atom": 81}, {"atoms": "Ge2–Ge4", "group": "GeH₃", "length_ang": 2.45, "bond_order": 0.96, "charge": 0.28, "angle_from_the_leaving_atom": 73}, {"atoms": "Ge2–F7", "group": "F", "length_ang": 1.845, "bond_order": 0.56, "charge": -0.62, "hydrogen_bonds_accepted": 0, "angle_from_the_leaving_atom": 176}], "other_imaginary_modes_counted_as_real_per_cm": ["14i"]}, {"point": "the products' complex", "molecules": "Ge₄H₁₀OF⁻ + GeH₄O + 2 H₂O", "free_energy_at_25_C_kJ_per_mol": {"ωB97M-V": 51.8, "PBE0-D3(BJ)": 60.3, "r²SCAN-D4": 54.4, "LC-ωPBE-D3(BJ)": 57.0, "ωB97M-V in C-PCM": 49.4}, "energy_without_thermal_terms_by_ωB97M-V_kJ_per_mol": -17.4, "centre": "Ge2", "centre's_charge": 0.46, "centre's_neighbours": [{"atoms": "Ge2–O5", "group": "OH(Ge), which leaves", "length_ang": 3.978, "bond_order": 0, "charge": -0.93, "hydrogen_bonds_accepted": 0}, {"atoms": "Ge2–Ge1", "group": "GeH₃", "length_ang": 2.434, "bond_order": 0.96, "charge": 0.27}, {"atoms": "Ge2–Ge3", "group": "GeH₃", "length_ang": 2.435, "bond_order": 0.96, "charge": 0.27}, {"atoms": "Ge2–Ge4", "group": "GeH₃", "length_ang": 2.429, "bond_order": 0.97, "charge": 0.28}, {"atoms": "Ge2–F7", "group": "F", "length_ang": 2.298, "bond_order": 0.19, "charge": -0.72, "hydrogen_bonds_accepted": 1}, {"atoms": "Ge2–O8", "group": "OH", "length_ang": 1.962, "bond_order": 0.54, "charge": -0.83, "hydrogen_bonds_accepted": 2}]}], "barrier": {"at_25_C_kJ_per_mol": {"ωB97M-V": 84.2, "PBE0-D3(BJ)": 84.0, "r²SCAN-D4": 77.3, "LC-ωPBE-D3(BJ)": 90.0, "ωB97M-V in C-PCM": 84.1}, "range_over_the_methods_kJ_per_mol": 12.7, "that_range_as_percent_of_ωB97M-V's_barrier": 15, "by_ωB97M-V_it_runs": "from the separate reactants to held point 2", "its_parts_by_ωB97M-V_kJ_per_mol": {"energy_in_a_vacuum": -51.7, "the_continuum": 65.6, "zero_point_energy": 7.8, "thermal_enthalpy": -4.1, "minus_T_times_entropy": 66.6}, "the_same_rise_by_the_structures'_B3LYP-D4_kJ_per_mol": 91.0}, "rates": [{"celsius": 25, "barrier_by_ωB97M-V_kJ_per_mol": 84.2, "log10_of_the_rate_per_second_with_1_mol_per_L_of_etchant": {"ωB97M-V": -2.0, "PBE0-D3(BJ)": -1.9, "r²SCAN-D4": -0.8, "LC-ωPBE-D3(BJ)": -3.0, "ωB97M-V in C-PCM": -1.9}, "log10_of_the_dilute_rate_constant_from_the_separate_reactants_by_ωB97M-V_L_per_mol_s": -2.0}, {"celsius": 80, "barrier_by_ωB97M-V_kJ_per_mol": 96.0, "log10_of_the_rate_per_second_with_1_mol_per_L_of_etchant": {"ωB97M-V": -1.3, "PBE0-D3(BJ)": -1.3, "r²SCAN-D4": -0.3, "LC-ωPBE-D3(BJ)": -2.2, "ωB97M-V in C-PCM": -1.3}}], "net_reaction": {"about": "That bond's reaction with the neutral reagent, between separate molecules in the continuum with no explicit water, each at 1 mol/L but for water, which is pure. Against eight measured equilibria, ωB97M-V's net reactions are 28 kJ/mol (109%) too favourable for the four in which HF replaces a borate's OH, and 6 (47%) off on average for the rest. Against the NBS tables (Wagman et al., J. Phys. Chem. Ref. Data 11, Suppl. 2, 1982), ωB97M-V in SMD hydrates a lone HF 14 kJ/mol (43%) too weakly, and a water 4 kJ/mol (16%) too strongly, which by itself makes the side with HF too high.", "smiles": "F + [GeH3][O][Ge]([GeH3])([GeH3])[GeH3] >> [F][Ge]([GeH3])([GeH3])[GeH3] + [OH][GeH3]", "free_energy_at_25_C_kJ_per_mol": {"ωB97M-V": -38.4, "PBE0-D3(BJ)": -34.3, "r²SCAN-D4": -38.9, "LC-ωPBE-D3(BJ)": -33.9, "ωB97M-V in C-PCM": -31.6}, "energy_without_thermal_terms_by_ωB97M-V_kJ_per_mol": -29.2}, "other_saddles_or_held_points": {"about": "These are the structures' own B3LYP-D4 energies, with no thermal terms, above the reactants' complex. None is on the paths above.", "list": [{"between": ["the products' complex", "an adduct"], "is_a_saddle": false, "energy_kJ_per_mol": 85.7, "changing_bonds_ang": ["Ge–O 3.46"]}, {"between": ["the reactants' complex", "an adduct"], "is_a_saddle": true, "energy_kJ_per_mol": 102.7, "changing_bonds_ang": ["Ge–O 2.55", "F–H 1.02", "O–H 1.54", "O–H 1.15", "O–H 1.03", "O–H 1.40", "O–H 1.29"]}]}, "starts_in_the_search": 10106, "doubts": ["Some of these results are doubtful; see the notes after them."], "series": ["Ge–OGeH₃, with GeH₃ or OH on the centre, in which what changes is the number of OH groups on the centre", "Ge(GeH₃)₃–OGeH₃ with each etchant"], "structures_ang": {"the separate cluster": ["Ge 2.387 -1.507 -0.501", "O 1.353 -0.585 0.665", "Ge -0.249 0.225 0.286", "Ge -0.897 1.212 2.424", "Ge -1.813 -1.510 -0.451", "Ge 0.155 1.908 -1.448", "H 3.630 -1.904 0.311", "H 1.597 -2.738 -0.983", "H 2.737 -0.577 -1.678", "H -2.254 1.930 2.282", "H 0.157 2.238 2.891", "H -1.028 0.118 3.505", "H -3.243 -0.932 -0.512", "H -1.806 -2.697 0.536", "H -1.444 -2.039 -1.852", "H -1.063 2.850 -1.552", "H 0.382 1.256 -2.827", "H 1.399 2.751 -1.096"], "the reactants' complex": ["Ge -1.201 -1.141 2.838", "Ge -0.509 -1.208 0.492", "Ge -2.097 -0.065 -0.971", "Ge 0.013 -3.469 -0.288", "O 1.042 -0.210 0.374", "Ge 2.630 -0.636 1.160", "F 0.783 3.388 -1.608", "O -1.587 3.642 -2.587", "O 0.464 2.503 0.853", "O 1.503 0.912 -2.152", "H -1.089 0.300 3.379", "H -2.668 -1.603 2.960", "H -0.327 -2.064 3.712", "H -3.438 -0.828 -0.915", "H -2.338 1.383 -0.503", "H -1.602 -0.045 -2.430", "H 0.728 -3.417 -1.654", "H 0.921 -4.208 0.717", "H -1.296 -4.269 -0.443", "H 3.140 -1.929 0.503", "H 2.367 -0.831 2.663", "H 3.532 0.570 0.868", "H -2.107 2.944 -2.163", "H -0.668 3.538 -2.203", "H 0.649 1.546 0.736", "H 0.578 2.877 -0.060", "H 1.336 0.465 -1.295", "H 1.243 1.855 -1.982"], "held point 1": ["Ge -1.961 -0.523 1.181", "Ge -0.064 0.276 -0.141", "Ge -0.585 0.602 -2.508", "Ge 1.198 2.101 0.898", "O 1.084 -1.196 -0.117", "Ge 2.758 -1.218 -0.843", "F -2.280 2.752 -0.679", "O -2.229 3.265 1.762", "O 1.095 -2.350 2.364", "O -0.443 -3.132 -1.369", "H -1.836 -2.042 1.414", "H -2.001 0.178 2.555", "H -3.290 -0.244 0.451", "H -0.183 2.003 -3.008", "H -2.085 0.380 -2.786", "H 0.207 -0.444 -3.329", "H 0.848 3.458 0.259", "H 0.915 2.174 2.412", "H 2.706 1.839 0.699", "H 3.749 -1.136 0.328", "H 2.871 -0.006 -1.782", "H 2.857 -2.554 -1.594", "H -2.237 3.032 0.764", "H -1.842 2.491 2.195", "H 0.168 -2.578 2.529", "H 1.084 -1.941 1.464", "H 0.119 -2.475 -0.896", "H -0.623 -2.712 -2.223"], "intermediate 1": ["Ge -2.049 -0.697 1.048", "Ge -0.230 0.321 -0.207", "Ge -0.549 0.550 -2.609", "Ge 1.127 1.970 0.966", "O 0.996 -1.197 -0.179", "Ge 2.641 -1.172 -0.935", "F -1.754 2.059 -0.253", "O -2.316 3.446 1.833", "O 1.226 -1.923 2.421", "O -0.494 -3.134 -1.371", "H -1.720 -2.126 1.540", "H -2.387 0.158 2.288", "H -3.319 -0.782 0.174", "H -0.149 1.958 -3.100", "H -2.033 0.326 -2.975", "H 0.291 -0.483 -3.399", "H 1.230 3.287 0.167", "H 0.509 2.299 2.343", "H 2.562 1.447 1.212", "H 3.667 -1.381 0.194", "H 2.834 0.193 -1.621", "H 2.690 -2.324 -1.955", "H -2.092 2.898 1.023", "H -1.544 3.342 2.408", "H 0.324 -2.148 2.692", "H 1.134 -1.675 1.463", "H 0.064 -2.450 -0.918", "H -0.658 -2.759 -2.249"], "held point 2": ["Ge 0.261 1.843 -2.516", "Ge -0.337 -0.490 -2.085", "Ge -2.428 -0.804 -0.848", "Ge 1.450 -2.050 -1.474", "O 0.748 0.441 1.062", "Ge 2.359 1.164 1.006", "F -0.803 -1.063 -3.775", "O -1.972 -0.266 3.381", "O 0.280 -1.655 2.448", "O -1.294 1.860 1.672", "H -0.731 2.397 -3.562", "H 0.149 2.678 -1.229", "H 1.690 1.958 -3.080", "H -2.170 -1.546 0.475", "H -3.385 -1.646 -1.718", "H -3.101 0.550 -0.546", "H 1.014 -2.912 -0.273", "H 2.749 -1.306 -1.119", "H 1.719 -2.978 -2.678", "H 3.393 0.217 1.674", "H 2.808 1.425 -0.454", "H 2.368 2.519 1.766", "H -1.236 -0.858 3.105", "H -1.841 0.525 2.810", "H 0.516 -0.834 1.874", "H 0.118 -2.364 1.808", "H -1.866 1.866 0.890", "H -0.458 1.331 1.387"], "the products' complex": ["Ge 2.379 0.814 1.537", "Ge 0.328 0.131 0.417", "Ge -1.303 1.873 -0.067", "Ge -0.424 -2.150 0.780", "O -0.601 -1.337 -3.161", "Ge -2.349 -1.000 -2.827", "F -0.488 0.333 2.556", "O 1.040 -0.159 -1.388", "O 3.040 -1.967 -1.081", "O -0.766 2.636 3.658", "H 2.201 2.176 2.244", "H 2.785 -0.221 2.610", "H 3.560 0.950 0.546", "H -0.896 3.202 0.612", "H -1.410 2.138 -1.586", "H -2.705 1.491 0.453", "H 0.394 -2.789 1.925", "H -1.910 -2.174 1.193", "H -0.261 -3.039 -0.473", "H -2.733 0.342 -3.480", "H -2.568 -0.952 -1.305", "H -3.102 -2.169 -3.482", "H -0.007 -0.877 -2.507", "H 1.392 0.665 -1.759", "H 2.323 -1.293 -1.218", "H 3.548 -1.624 -0.332", "H -0.815 3.259 2.918", "H -0.653 1.742 3.219"]}, "notes_on_the_results": {"doubts": ["The highest point of the climb is held point 2, and no saddle, so the barrier is only a rough one."]}, "run_times": ["search by a learned potential (OrbMol-v2) plus a model of solvation (28 atoms): 671 s on 32 vCPUs (AMD EPYC).", "convergence of saddles, with the descents to their ends, by B3LYP-D4 in C-PCM water, in PySCF, 7 runs (28 atoms): 274 to 3,732 s each on 16 vCPUs (AMD EPYC).", "relaxation of the lowest candidates by B3LYP-D4 in C-PCM water, in PySCF, 5 runs (28 atoms): 154 to 1,032 s each on 16 vCPUs (AMD EPYC, Intel Xeon).", "vibrations by B3LYP-D4 in C-PCM water, in PySCF, 7 runs (28 atoms): 929 to 1,467 s each on 32 vCPUs (AMD EPYC, Intel Xeon).", "def2-TZVPD single points in PySCF, in four functionals in SMD water, and in ωB97M-V also in C-PCM and a vacuum, 8 runs (28 atoms): 622 to 1,063 s each on 8 vCPUs (AMD EPYC, Intel Xeon).", "search by a learned potential (OrbMol-v2) plus a model of solvation, 6 runs (10 to 28 atoms): 25 to 1,151 s each on 16 vCPUs (AMD EPYC, Intel Xeon).", "relaxed scan of a bond by B3LYP-D4 in C-PCM water, in PySCF (28 atoms): 888 s on 16 vCPUs (AMD EPYC).", "relaxation of the lowest candidates by B3LYP-D4 in C-PCM water, in PySCF, 2 runs (14 to 18 atoms): 65 to 352 s each on 8 vCPUs (AMD EPYC).", "vibrations by B3LYP-D4 in C-PCM water, in PySCF, 2 runs (14 to 18 atoms): 234 to 537 s each on 16 vCPUs (AMD EPYC, Intel Xeon).", "relaxation of the lowest candidates by B3LYP-D4 in C-PCM water, in PySCF, 3 runs (2 to 10 atoms): 12 to 149 s each on 4 vCPUs (AMD EPYC, Intel Xeon).", "vibrations by B3LYP-D4 in C-PCM water, in PySCF, 3 runs (2 to 10 atoms): 7 to 75 s each on 4 vCPUs (AMD EPYC, Intel Xeon).", "search by a learned potential (OrbMol-v2) plus a model of solvation, 2 runs (2 to 6 atoms): 11 to 14 s each on 4 vCPUs (AMD EPYC).", "def2-TZVPD single points in PySCF, in four functionals in SMD water, and in ωB97M-V also in C-PCM and a vacuum, 5 runs (2 to 18 atoms): 11 to 610 s each on 4 vCPUs (AMD EPYC, Intel Xeon)."]}